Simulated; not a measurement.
{"formula": "Bi2CuSbO6", "space_group": "P2_1/c", "property": "point defect", "of": {"defect": "Sb vacancy"}, "method": {"name": "DD-RSH-CAM supercell at one k-point, with the atoms held where r²SCAN left them after a search in PBEsol, and corrected for its size", "program": "VASP 6.6.1, with our DFT code for the band gap and the permittivities, and pydefect 0.10.1 for the correction"}, "notes": ["Charges from +1 to −5 were calculated, in a supercell of 80 atoms whose images lie 11.1 Å apart. There, at one mean-value k-point, away from Γ, VASP relaxed 41 defect structures with PBEsol, and then, with r²SCAN, the best at each charge that the defect held. A relaxation stops, often at its first step in the second functional, once it is predicted to gain under 4 meV more in the first or 8 meV in the second, and that gain is counted. One that runs out of steps may have up to 50 meV left. The size correction (after Kumagai and Oba) uses a static permittivity of 26 to 196 by axis.", "The remaining notes are on the crystal's structure and ground state.", "r²SCAN binds monovalent Cu in oxides too weakly against divalent Cu and the metal, by about 0.1 eV for each Cu atom in our test against measurement. So it makes Cu₂O unstable against CuO and Cu, though the real one is stable.", "r²SCAN puts Cu's and Ag's filled d levels too high, so such a compound's gap is typically 0.8 to 1.5 eV too narrow, and can close.", "With spin–orbit coupling a gap in r²SCAN is usually too narrow, so it needn't be nearer the real one than the gap without."], "caution": "Some of these results are doubtful; see the notes after them.", "structure": {"cell": {"a": 5.828, "b": 6.482, "c": 9.003, "beta": 126.53}, "sites": [["Bi", "4e", 0.257, 0.0576, 0.756], ["Cu", "2a", 0, 0, 0], ["Sb", "2d", 0.5, 0, 0.5], ["O", "4e", 0.1549, 0.1194, 0.4582], ["O", "4e", 0.3316, 0.7179, 0.4405], ["O", "4e", 0.362, 0.0478, 0.2347]], "relaxed_in": "r²SCAN", "starting_structure": "a calculated one from the Alexandria database"}, "values": {"stable_charges": null, "transition_levels": null}, "ground_state": {"method": "r²SCAN", "program": "our DFT code", "energy_above_hull_meV_per_atom": 99, "magnetic_order": "none"}, "notes_on_the_results": {"notes": ["VASP then ran DD-RSH-CAM on six of the defect's structures and on the perfect cell, with the atoms held. Those are the states that were stable in r²SCAN or might become so, and the hybrid hasn't tested any other charge. The valence-band top is the perfect cell's highest level, moved by r²SCAN's step from its k-point to the true top, and the gap of 3.8 eV is DD-RSH-CAM's by our DFT code. These values leave out spin–orbit coupling, which narrows the ground state's gap by 0.37 eV. DD-RSH-CAM's share of exact exchange falls from 100% at short range to 16% at long range, which is the inverse of the crystal's electronic permittivity, and is half way between at 0.4 Å. In our tests DD-RSH-CAM gives Cu₂O its measured gap, but makes those of CuCl, CuBr and CuI 0.5 to 0.8 eV too wide.", "Its levels in DD-RSH-CAM aren't settled, since not every run finished soundly.", "Counting from the valence-band top, the study from r²SCAN's energies, in HSE06's gap of 2.9 eV, has (0/−1) not settled; (−1/−2) not settled; (−2/−3) at 0.14 eV; (−3/−4) at 0.38 eV; (−4/−5) at 1.54 eV. That puts (−2/−3) 2.73 eV, (−3/−4) 2.50 eV and (−4/−5) 1.34 eV below HSE06's conduction-band bottom. Not all of that study's levels are settled.", "These further numbers aren't settled. By DD-RSH-CAM's own states, at −2, −3, −4 and −5, (−2/−4) lies 1.50 eV below the conduction-band bottom, and (−4/−5) lies 0.77 eV below the conduction-band bottom."], "on_the_method": {"known_error": "This sort of defect wasn't checked systematically, but donors' levels deeper than 0.1 eV were 0.4 eV from measured ones on average, and anion vacancies' 0.2 eV."}}, "run_times": {"this_property": ["Our DFT code, r²SCAN DFPT permittivity and Born charges with their ground state (20 atoms, 54 k-points, further k-points of its own for the field's response): 41 s on 16 vCPUs (Intel Xeon).", "Our DFT code, RPA@r²SCAN dielectric matrix at one q-point with its ground state (20 atoms, 2 k-points, 1,140 empty bands, 150 eV screening cutoff): 26 s on 16 vCPUs (AMD EPYC).", "Our DFT code, DD-RSH-CAM single point (20 atoms, 36 k-points): 70 s on 16 vCPUs (AMD EPYC).", "Our DFT code, DD-RSH-CAM's screened stand-in single point with band energies (20 atoms, 36 k-points, bands at 4 k-points): 2.7 min on 16 vCPUs (Intel Xeon).", "Our DFT code, r²SCAN single point (20 atoms, 36 k-points): 15 s on 4 vCPUs (AMD EPYC).", "Our DFT code, HSE06 single point with band energies (20 atoms, 36 k-points, bands at 4 k-points): 81 s on 16 vCPUs (AMD EPYC).", "Our DFT code, r²SCAN single point with band energies (20 atoms, 80 k-points, bands at 4 k-points): 35 s on 4 vCPUs (Intel Xeon).", "Our DFT code, r²SCAN DFPT Γ-point phonons, permittivity and Born charges with their ground state (20 atoms, 54 k-points, further k-points of its own for the field's response): 2.1 min on 16 vCPUs (Intel Xeon).", "Our DFT code, r²SCAN DFPT Γ-point phonons with their ground state (20 atoms, 224 k-points): 2.3 min on 16 vCPUs (AMD EPYC).", "pydefect, finite-size charge corrections, 65 runs: 1 to 5 s each on 4 vCPUs, summing to 3.0 min.", "Its runs, timed or not, include those on the perfect crystal, and the semilocal search for the defect's structures."]}}